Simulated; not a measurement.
{"formula": "C10H6Cd2O10", "space_group": "C2/c", "property": "band gap under pressure", "method": {"name": "r²SCAN+rVV10, from cells of slightly less and more volume with the shape and atoms relaxed, at 0 K", "program": "dft", "known_error": "In our tests of r²SCAN on nine mostly stiff crystals without moments, the gap's dE/d ln V was on average 1.0 eV from the measured one and its dE/dP 7 meV per GPa, though a soft crystal's error per GPa can be many times that."}, "notes": ["The remaining notes are on the crystal's structure and ground state.", "The gap in r²SCAN+rVV10 is typically 20 to 30% too narrow, by our tests."], "structure": {"cell": {"a": 15.631, "b": 10.52, "c": 7.307, "beta": 112.14}, "sites": [["Cd", "8f", 0.19, 0.0862, 0.4654], ["H", "8f", 0.0301, 0.1509, 0.1223], ["H", "8f", 0.0752, 0.3976, 0.232], ["H", "8f", 0.121, 0.1799, 0.1007], ["C", "8f", 0.0426, 0.487, 0.2414], ["C", "8f", 0.0426, 0.2836, 0.7396], ["C", "8f", 0.0857, 0.3988, 0.7308], ["C", "8f", 0.0899, 0.1592, 0.7396], ["C", "8f", 0.1733, 0.4035, 0.6942], ["O", "8f", 0.0713, 0.0992, 0.5803], ["O", "8f", 0.0911, 0.1878, 0.1973], ["O", "8f", 0.1447, 0.1218, 0.9064], ["O", "8f", 0.1964, 0.3105, 0.6122], ["O", "8f", 0.2206, 0.4951, 0.2334]], "relaxed_in": "r²SCAN+rVV10", "starting_structure": "a measured one from the Crystallography Open Database"}, "values": {"gap_slope_with_pressure_meV_per_GPa": -96.3, "gap_slope_with_log_volume_eV": 3.35, "least_direct_gap_slope_with_log_volume_eV": 3.45, "hydrostatic_bulk_modulus_GPa": 34.8}, "ground_state": {"method": "r²SCAN+rVV10", "program": "dft", "energy_above_hull_meV_per_atom": 136, "band_gap_eV": 3.17, "magnetic_order": "none"}, "notes_on_the_results": {"notes": ["With 2% less and more volume (steps of 0.02 in ln V), and the shape and atoms relaxed, the pressure changes by +0.74 and −0.65 GPa, which is a bulk modulus of 34.8 GPa. Each 1% of volume changes a by 0.15%, b by 0.26% and c by 0.41%, and the angles too.", "The r²SCAN+rVV10 gap changes by −68 meV when squeezed and by +66 meV when stretched, so dE/d ln V is 3.35 eV and dE/dP is −96.3 meV per GPa.", "The least direct gap changes by −69 meV when squeezed and by +69 meV when stretched, so its dE/d ln V is 3.45 eV and its dE/dP is −99.3 meV per GPa."]}, "run_times": {"this_property": ["r²SCAN+rVV10 relaxation in a fixed cell, 7 runs (56 atoms, 75 k-points): from 38 s (3 steps) to 2.8 min (7 steps) on 16 vCPUs (Intel Xeon), summing to 11 min.", "r²SCAN+rVV10 single point with band energies, 3 runs (56 atoms, 24 k-points, bands at 27 k-points): 13 to 31 s each on 16 vCPUs (Intel Xeon), summing to 69 s.", "Together these used 3.2 vCPU-hours."]}}